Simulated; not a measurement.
{"formula": "Sr2La6Cu3IrO16", "space_group": "C2/m", "property": "electric field gradients and quadrupole couplings", "method": {"name": "r²SCAN+U (U = 3 eV on Cu)", "program": "dft", "known_error": "These runs use the DFT code's usual PAW data, as the ground state did."}, "notes": ["The gradients are for atoms at rest. Vzz is the tensor's principal value of largest size. A coupling is the size of eQVzz/h, for the isotope's tabulated quadrupole moment Q (Stone, IAEA, INDC(NDS)-0833, 2021). A site's number counts its element's sites in the structure's order.", "Spin–orbit coupling is left out, which can move the gradients at and beside Ir. In our tests it moved some heavy elements' by next to nothing, and Bi's in Bi₂Se₃ by over half.", "The gradients are those of the magnetic state, whose order, uneven filling of the orbitals or slight distortion can give a site a gradient or an asymmetry that the structure's symmetry forbids. Where it makes a site's atoms differ, the largest is given. An NQR line leaves out the hyperfine field of that order, which would split it.", "The gradient at Ir depends on how its open d shell is filled, which spin–orbit coupling, left out here, can change. In our tests on four salts of Fe with nearly degenerate d orbitals, the splittings were mostly 1.6 to 3 times too large.", "The remaining notes are on the crystal's structure and ground state.", "The magnetic orders were compared without spin–orbit coupling, which is strong on Ir, and can change which is lowest.", "r²SCAN+U can choose the wrong magnetic order, or give one to a crystal that really has none.", "Where Cu is beyond divalent, the gap and the moments can be false: r²SCAN with a U gave both to LaCuO₃, whose films are paramagnetic metals (Wang et al., arXiv:2504.07369, 2025)."], "caution": "Some of these results are doubtful; see the notes after them.", "values": {"sites": {"Sr": {"Vzz_1e21_V_per_m2": -6.8, "asymmetry": 0.68, "isotope": "87Sr", "quadrupole_coupling_size_MHz": 50.2, "highest_NQR_line_MHz": 8.04}, "La1": {"Vzz_1e21_V_per_m2": -20.1, "asymmetry": 0.1, "isotope": "139La", "quadrupole_coupling_size_MHz": 100, "highest_NQR_line_MHz": 21.5}, "La2": {"Vzz_1e21_V_per_m2": -13.9, "asymmetry": 0.36, "isotope": "139La", "quadrupole_coupling_size_MHz": 69.4, "highest_NQR_line_MHz": 14.7}, "La3": {"Vzz_1e21_V_per_m2": -14.6, "asymmetry": 0.19, "isotope": "139La", "quadrupole_coupling_size_MHz": 72.8, "highest_NQR_line_MHz": 15.5}, "Cu1": {"Vzz_1e21_V_per_m2": -15.8, "asymmetry": 0.02, "isotope": "63Cu", "quadrupole_coupling_size_MHz": 83.9, "highest_NQR_line_MHz": 42.0}, "Cu2": {"Vzz_1e21_V_per_m2": -14.1, "asymmetry": 0.05, "isotope": "63Cu", "quadrupole_coupling_size_MHz": 75.3, "highest_NQR_line_MHz": 37.6}, "Ir": {"Vzz_1e21_V_per_m2": -20.4, "asymmetry": 0.33, "Vzz_axis": "towards a neighbouring O", "isotope": "191Ir", "quadrupole_coupling_size_MHz": 403, "highest_NQR_line_MHz": 205}, "O1": {"Vzz_1e21_V_per_m2": 9.16, "asymmetry": 0.14, "isotope": "17O", "quadrupole_coupling_size_MHz": 5.67, "highest_NQR_line_MHz": 1.69}, "O2": {"Vzz_1e21_V_per_m2": -2.05, "asymmetry": 0.49, "isotope": "17O", "quadrupole_coupling_size_MHz": 1.27, "highest_NQR_line_MHz": 0.366}, "O3": {"Vzz_1e21_V_per_m2": -2.44, "asymmetry": 0.9, "isotope": "17O", "quadrupole_coupling_size_MHz": 1.51, "highest_NQR_line_MHz": 0.406}, "O4": {"Vzz_1e21_V_per_m2": -2.01, "asymmetry": 0.4, "isotope": "17O", "quadrupole_coupling_size_MHz": 1.24, "highest_NQR_line_MHz": 0.363}, "O5": {"Vzz_1e21_V_per_m2": 7.66, "asymmetry": 0.33, "isotope": "17O", "quadrupole_coupling_size_MHz": 4.74, "highest_NQR_line_MHz": 1.39}, "O6": {"Vzz_1e21_V_per_m2": 9.54, "asymmetry": 0.29, "isotope": "17O", "quadrupole_coupling_size_MHz": 5.91, "highest_NQR_line_MHz": 1.74}}}, "structure": {"cell": {"a": 17.071, "b": 5.377, "c": 10.974, "beta": 130.07}, "sites": [["Sr", "4i", 0.3635, 0, 0.378], ["La", "4i", 0.1394, 0, 0.3836], ["La", "4i", 0.1421, 0, 0.9095], ["La", "4i", 0.3562, 0, 0.852], ["Cu", "2a", 0, 0, 0], ["Cu", "4i", 0.5013, 0, 0.754], ["Ir", "2c", 0, 0, 0.5], ["O", "4i", 0.1589, 0, 0.6259], ["O", "4i", 0.1814, 0, 0.1728], ["O", "4i", 0.3091, 0, 0.0146], ["O", "4i", 0.3162, 0, 0.5709], ["O", "8j", 0.0054, 0.2526, 0.1285], ["O", "8j", 0.0218, 0.2489, 0.6509]], "relaxed_in": "r²SCAN+U (U = 3 eV on Cu)", "starting_structure": "a calculated one from the Materials Project"}, "ground_state": {"method": "r²SCAN+U", "program": "dft", "energy_above_hull_meV_per_atom": 36, "magnetic_order": "ferrimagnetic", "kind_of_order_is_decided_in_this_method": false}, "notes_on_the_results": {"notes": ["By Löwdin's projections in the DFT code, Ir's d orbitals hold 7.04 electrons, and dxy + dx²−y² − (dxz + dyz)/2 − dz² is −0.54, with z along the axis of Vzz. These counts move charge from anions to cations, so they compare only between sites with like neighbours, and to about 0.03 electron. A positive imbalance makes Vzz more positive, but uneven p orbitals, which aren't counted, often outweigh it.", "The gradient at Ir is less sure than the known error says.", "Where the asymmetry is near 1, Vzz's sign and axis say little.", "The remaining notes are on the crystal's structure and ground state.", "The lowest calculated mixture of competing phases rests on the fitted energy of Cu, with which that metal's compounds are usually off by 0.1 eV for each of its atoms, and seldom by over 0.3. Alloys and other metal-rich compounds of Cu are left out in r²SCAN+U, and one of them might lower the mixture.", "The magnetic order is undecided, since the lowest states are too close to rank with confidence.", "The electrons with a U may settle in several states, and this is the lowest that a search found in this cell.", "The crystal has moments on Ir, which has no U, and in our tests on such compounds the gap in r²SCAN+U was typically a third of HSE06's.", "We don't give the band gap with spin–orbit coupling, which is in doubt."]}, "run_times": {"this_property": ["r²SCAN+U single point with electric field gradients (28 atoms, 120 k-points, spin-polarised): 2.3 min on 16 vCPUs (Intel Xeon).", "r²SCAN+U single point (28 atoms, 120 k-points, spin-polarised): 74 s on 16 vCPUs (AMD EPYC).", "Together these used 57 vCPU-minutes."]}}